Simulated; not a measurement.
{"formula": "Zr2O", "space_group": "P-31m", "property": "plasma frequency and Fermi velocity", "method": {"name": "r²SCAN", "program": "The DFT code and BoltzTraP2 26.3.1", "known_error": "In our tests on 28 metals, its plasma frequencies missed the measured ones by 13% in the median and were mostly too high, most of all in the magnets Fe and FeSn, at 1.7 and 2.6 times the measured."}, "notes": ["BoltzTraP2 interpolated the bands from 416 irreducible k-points. The sums over the Fermi surface are at 300 K, without spin–orbit coupling. The plasma frequency is Drude's, unscreened. All electrons are taken to have one mean free path λ, which isn't calculated. Correlations that make electrons heavier are left out."], "caution": "The crystal's structure or ground state is in some doubt; see the notes after the results.", "structure": {"cell": {"a": 5.628, "c": 5.213}, "sites": [["Zr", "6k", 0.3331, 0, 0.2467], ["O", "1a", 0, 0, 0], ["O", "2d", "1/3", "2/3", 0.5]], "relaxed_in": "r²SCAN", "starting_structure": "a calculated one from the Open Quantum Materials Database"}, "values": {"plasma_frequency_eV": 2.54, "rms_fermi_velocity_1e5_m_per_s": 3.54, "resistivity_times_mean_free_path_1e-16_ohm_m2": 28.3, "lowest_plasma_frequency_eV": 1.93, "highest_plasma_frequency_eV": 3.46, "resistivity_times_mean_free_path_along_best_axis_1e-16_ohm_m2": 16.6, "resistivity_times_mean_free_path_along_worst_axis_1e-16_ohm_m2": 43.6}, "ground_state": {"method": "r²SCAN", "program": "dft", "energy_above_hull_meV_per_atom": 0, "magnetic_order": "none"}, "notes_on_the_results": {"notes": ["The plasma frequency is 1.93 eV in the ab plane and 3.46 along c, with a root mean square of 2.54. On their own k-mesh, these sums have 0.31 states per eV and atom at the Fermi level.", "The resistivity times λ is 43.6 × 10⁻¹⁶ Ω m² in the ab plane and 16.6 along c, with a harmonic mean of 28.3.", "The remaining notes are on the crystal's structure and ground state.", "Only estimates put some other structures of this formula higher, so one may still be lower. They rest partly on a stored DFT result in the DFT code's r²SCAN, and partly on structures that a learned potential relaxed, and DFT didn't."]}, "run_times": {"this_property": ["r²SCAN single point with band energies (9 atoms, 392 k-points, bands at 70 k-points): 13 s on 4 vCPUs (AMD EPYC).", "r²SCAN single point with band energies, 4 runs (9 atoms, 392 k-points): from 8 s (bands at 205 k-points) to 18 s (bands at 320 k-points) on 16 vCPUs (AMD EPYC), summing to 49 s.", "BoltzTraP2, band interpolation and Boltzmann transport, 3 runs (9 atoms, 6 bands): from 3 s (70 irreducible k-points) to 4 s (416 irreducible k-points) on 4 vCPUs (AMD EPYC), summing to 11 s.", "Together these used 15 vCPU-minutes."]}}